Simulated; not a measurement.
{"formula": "Ti2Mo4In3C3", "space_group": "C2/c", "property": "Bader charges", "method": {"name": "r²SCAN, with Bader's analysis of the density", "program": "our DFT code", "known_error": "In our tests on over 100 crystals, our DFT code's and VASP's mean charges of an element differed by 0.01 e in the median, and by about 0.3 e at most, in perchlorates, where our DFT code's match a calculation with all the electrons."}, "notes": ["A Bader charge is not an oxidation state: in a salt it's usually smaller, and in an alloy it also counts how the atoms share the space.", "Our own script averages the atoms' charges, and gives any maximum of the density on a bond between two like atoms of a non-metal or metalloid to those atoms.", "Electrons between the atoms, as in an electride, count as an atom's unless the density has a maximum there."], "structure": {"cell": {"a": 9.357, "b": 5.422, "c": 14.234, "beta": 102.69}, "sites": [["Ti", "8f", 0.0568, 0.0843, 0.917], ["Mo", "8f", 0.1096, 0.4187, 0.0779], ["Mo", "8f", 0.2226, 0.4165, 0.4217], ["In", "4e", 0, 0.5742, 0.25], ["In", "8f", 0.1708, 0.0877, 0.2493], ["C", "4c", 0.25, 0.25, 0], ["C", "8f", 0.0816, 0.2435, 0.5002]], "relaxed_in": "r²SCAN", "starting_structure": "a calculated one from the Open Quantum Materials Database"}, "values": {"mean_charges_e": {"Ti": 1.49, "Mo": 0.78, "In": -0.37, "C": -1.66}, "mean_basin_volumes_Å3": {"Ti": 9.8, "Mo": 14.9, "In": 21.8, "C": 10.5}}, "ground_state": {"method": "r²SCAN", "program": "our DFT code", "energy_above_hull_meV_per_atom": 73, "magnetic_order": "none"}, "run_times": {"this_property": ["Our DFT code, r²SCAN single point with Bader charges (24 atoms, 243 k-points): 50 s on 16 vCPUs (Intel Xeon)."]}}